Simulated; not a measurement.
{"fragment": "H", "formula": "H", "covered_by": "Cl*, 8 in the cell, or 7.1 a nm²", "face": "Mo(110)", "about": "Part of a network of reactions for the thermal atomic layer deposition of Mo on itself. The slab was cut from the crystal at rev-vdW-DF2's lattice (a = 3.149 Å), and is 6.7 Å thick, with its lowest 50% of atoms held. In rev-vdW-DF2's tests of this slab with Cl, CO and an adatom, a finer k-mesh than the energies' moved an energy of adsorption by up to 0.03 eV (1.5%), a wider cell (where the site was the same) by 0.02 eV (0.8%), and more held layers by 0.02 eV (0.9%), where the percentages are of those energies' mean size. ", "method": "Plane-wave PAW DFT in our DFT code. rev-vdW-DF2 made the structures and vibrations, from starts that learned potentials proposed, and r²SCAN+rVV10, optB88-vdW and RPBE are single points on those structures. optB88-vdW is close kin to rev-vdW-DF2, so their agreement shows little. RPBE has no dispersion, so it binds large fragments too weakly, to the slab and to each other. A star marks what is adsorbed. Energies are electronic, with no zero-point energy unless they say so. PET-MAD ran with D3 dispersion. The slab is Mo64, with its lowest 32 atoms held, in a cell of 1.12 nm² by 22.5 Å, with a dipole correction. Its k-mesh is 2×2 shifted for structures and 3×3 for energies, which are extrapolated from a Gaussian smearing of 0.2 eV. Each energy had a search for lower electronic states. rev-vdW-DF2's also tested for a magnet, and the other methods have spin only where it found one. In a bond or a structure the slab's atoms are marked (s) and the layer's (l), and z is from the slab's highest atom under the layer alone. Atoms count as bonded within 1.22 times the sum of their covalent radii plus 0.1 Å, and hollows of different stacking aren't told apart. Wavenumbers are with the slab held still, so by the reduced mass the stretch of a bond to one of its atoms is too low, by up to about half where that atom is much the lighter. The layer is held still too, so the stretch of a heavy atom's bond to one of its light atoms can be several times too low. The layer's copies are spectators, and whatever the equation names is added to them. Every structure has that same count, which stay whole on the slab but are arranged anew, and its energy is taken against the layer alone, as its own search arranged it, which needn't be the lowest way. What is added can squeeze the spectators into the rest of a small cell, which can cost more than on a wide face at this coverage. Only a metal atom that is added, bare or in a complex, may bond to spectators, and not if one of its ligands is their like. Any other bond to one counts as another species, and so as another step. Whether such a layer would form, or last at a process's temperature, isn't tested here.", "the_layer_alone_in_rev-vdW-DF2": {"copies_by_their_bonds": {"Cl to 3 Mo": 8}}, "known_errors": ["Against 9 binding energies of H, O and small molecules on Ru, Rh and Ir, derived from measurements, the mean absolute error was 0.33 eV (29% of the mean size) in rev-vdW-DF2, 0.49 (43%) in r²SCAN+rVV10, 0.33 (29%) in optB88-vdW and 0.29 (25%) in RPBE. In rev-vdW-DF2, all of them were too strong. RPBE's error is mostly that of NH₃ and two alkanes, which it binds too weakly or not at all. In rev-vdW-DF2, 7 differences between them of over 0.2 eV (0.61 on average) were 25% off, and 100% had the right sign. So rev-vdW-DF2 missed our pass mark (0.2 eV and 25%, with differences under 50% off and 85% right in sign). Trends between faces are barely tested. No measured case had a halogen, a precursor or a large ligand, or was on Mo or a compound.", "That check is of clean faces. Among spectators only two values were checked, water's binding among O on Ru and CO's barrier to burning among O on Rh (with 0.44 of a layer, against the measured 0.5), and the mean absolute error was 0.18 eV (20% of the mean size) in rev-vdW-DF2, 0.33 (37%) in r²SCAN+rVV10, 0.18 (21%) in optB88-vdW and 0.27 (30%) in RPBE. These are too few for a pass.", "A lower arrangement may exist. A fragment that is no step's reactant has seldom had such a start.", "Of 161 random states and tops on covered faces, a search twice as long from another seed found one lower by over 0.1 eV for 29 (18%), by 1.12 eV at most, and only a higher one for 25. It found one for 1 of the 2 that had none.", "In 14 random cases with no spin in the narrower cells, VASP's r²SCAN+rVV10 gave the saddles' heights over their two ends within 0.008 eV of this program's on average (1.0% of their mean size), and 0.04 eV at worst."], "search": "The learned potential PET-MAD relaxed 72 starts, and then 32 changes to the lowest. Some were set aside, as it bonded to a spectator (8 starts). Another learned potential relaxed the lowest again. DFT relaxed 4 of the proposed structures.", "reaction": "0.5 H2(g) → H*", "its_energy_eV": {"covered": {"rev-vdW-DF2": -0.27, "r²SCAN+rVV10": -0.34, "optB88-vdW": -0.22, "RPBE": -0.1, "range": "0.24 eV, 103% of their mean size (0.12 eV without RPBE)", "signs": "agree"}, "clean": {"rev-vdW-DF2": -0.7, "r²SCAN+rVV10": -0.81, "optB88-vdW": -0.67, "RPBE": -0.58}}, "rise_from_the_clean_face_eV": {"rev-vdW-DF2": 0.44, "r²SCAN+rVV10": 0.47, "optB88-vdW": 0.45, "RPBE": 0.48, "range": "0.04 eV, 9% of their mean size (0.03 eV without RPBE)", "signs": "agree"}, "in_rev-vdW-DF2": {"bonded": "H to 3 Mo", "bonded_on_the_clean_face": "H to 3 Mo", "bonds_to_the_slab_Å": {"H1–Mo(s)": [1.9, 1.94, 2.01]}, "bader_charge_e": -0.41, "work_function_eV": {"the_layer_alone": 4.63, "with_it": 4.74}, "wavenumbers_cm-1": "776 1123 1242", "to_the_nearest_spectators_Å": ["H1–Cl(l) 2.74", "H1–Cl(l) 2.79", "H1–Cl(l) 3.07"], "structure_Å": "H1 0.00 0.00 0.82; Mo(s) 1.46 1.02 -0.13; Mo(s) -0.34 -1.63 -0.16; Mo(s) -1.34 0.95 -0.14; Cl(l) 1.13 2.16 2.07; Cl(l) 0.78 -2.46 1.89; Cl(l) -2.88 0.23 1.84"}, "run_times": ["a search for a fragment's layers with the learned potential PET-MAD (80 atoms): 1,005 s on 16 vCPUs (AMD EPYC).", "anneals by molecular dynamics, and relaxations with a learned potential, and not DFT (72 atoms): 96 s on one shared H100.", "relaxations with a learned potential, and not DFT, 2 runs (72 to 73 atoms): 1 to 3 s each on one shared H100.", "rev-vdW-DF2 relaxation of a slab in our DFT code, 8 runs (72 to 73 atoms): 44 to 216 s each on 16 vCPUs (AMD EPYC, Intel Xeon).", "rev-vdW-DF2 single point on a slab in our DFT code, with a search for lower electronic states, 3 runs (72 to 73 atoms): 34 to 889 s each on 16 vCPUs (AMD EPYC, Intel Xeon).", "a search for a fragment's poses with the learned potential PET-MAD (65 atoms): 28 s on 16 vCPUs (AMD EPYC).", "a search for a fragment's poses among spectators with the learned potential PET-MAD (73 atoms): 130 s on 16 vCPUs (AMD EPYC).", "r²SCAN+rVV10 single point on a slab in our DFT code, with a search for lower electronic states, 2 runs (72 to 73 atoms): 122 to 188 s each on 16 vCPUs (AMD EPYC, Intel Xeon).", "optB88-vdW single point on a slab in our DFT code, with a search for lower electronic states, 2 runs (72 to 73 atoms): 35 to 63 s each on 16 vCPUs (AMD EPYC, Intel Xeon).", "RPBE single point on a slab in our DFT code, with a search for lower electronic states, 2 runs (72 to 73 atoms): 31 to 38 s each on 16 vCPUs (AMD EPYC, Intel Xeon).", "rev-vdW-DF2 force constants of an adsorbate by finite differences in our DFT code (73 atoms): 179 s on 16 vCPUs (Intel Xeon)."]}